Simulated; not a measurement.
{"formula": "La2InSbO7", "space_group": "Imma", "property": "spin–orbit splittings at the band edges", "method": {"name": "r²SCAN with spin–orbit coupling", "program": "dft", "known_error": "In our tests on 11 semiconductors with no atom heavier than tellurium, r²SCAN's split-off energies were typically 5% under the measured ones (in Carrier and Wei, arXiv:cond-mat/0403409), while its gaps are usually too narrow, and its spin splittings have had only one test against measurement (Sakano et al., arXiv:1205.3005)."}, "notes": ["The bands, and so the gap, were made self-consistent with spin–orbit coupling, with no atom moved.", "The crystal has an inversion, which with time reversal keeps every level twofold, so no band's spins are split.", "The remaining notes are on the crystal's structure and ground state.", "The gap in r²SCAN is typically 20 to 30% too narrow, by our tests."], "values": {"r²SCAN_gap_without_the_coupling_eV": 2.94, "r²SCAN_gap_with_the_coupling_eV": 2.94, "valence_top_at": "Γ", "conduction_bottom_at": "Γ", "valence_spin_splitting_meV": 0, "valence_spin_splitting_coefficient_α_eV_Å": 0, "conduction_spin_splitting_meV": 0, "conduction_spin_splitting_coefficient_α_eV_Å": 0}, "structure": {"cell": {"a": 7.546, "b": 7.673, "c": 10.758}, "sites": [["La", "4a", 0, 0, 0], ["La", "4c", 0.25, 0.25, 0.25], ["In", "4d", 0.25, 0.25, 0.75], ["Sb", "4b", 0, 0, 0.5], ["O", "4e", 0, 0.25, 0.1271], ["O", "4e", 0, 0.25, 0.4366], ["O", "4e", 0, 0.25, 0.8459], ["O", "16j", 0.1932, 0.0311, 0.6232]], "relaxed_in": "r²SCAN", "starting_structure": "a guess, made by putting other elements into another crystal's structure, and relaxing or resizing it with learned potentials"}, "ground_state": {"method": "r²SCAN", "program": "dft", "energy_above_hull_meV_per_atom": 0, "magnetic_order": "none"}, "notes_on_the_results": {"notes": ["Without the coupling, neither edge is a threefold level that lies clear of the other bands, so no split-off energy is given."]}, "run_times": {"this_property": ["r²SCAN+SOC single point with band energies (22 atoms, 3×3×3 k-mesh, with a search for the band edges over many further k-points): 16 s on 16 vCPUs (AMD EPYC)."]}}